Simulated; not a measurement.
{"property": "core-level binding energies and their shifts (XPS)", "surface": "amorphous Si₃N₄ with 4.3 NH₂ and 4.3 NH per nm²", "species": "SiCl4 (silicon tetrachloride), adsorbed whole. Its Si is bonded to 1 N of the surface. It accepts 3 hydrogen bonds. Within the slab 1 N–H bond opened and 1 N–H bond formed.", "structure_from": "r²SCAN+rVV10 in our DFT code relaxed it, after a search with a learned potential. It's a structure in which the adsorbate stays whole, but not the lowest.", "series": ["Core levels after adsorption of the chlorosilanes on amorphous Si₃N₄ with 4.3 NH₂ and 4.3 NH per nm², changing the number of Cl", "Core levels after adsorption of the methylchlorosilanes on amorphous Si₃N₄ with 4.3 NH₂ and 4.3 NH per nm², changing the number of Cl", "Core levels after adsorption of the compounds SiX4 on amorphous Si₃N₄ with 4.3 NH₂ and 4.3 NH per nm², changing the ligands", "Core levels after adsorption of the compounds MCl4 on amorphous Si₃N₄ with 4.3 NH₂ and 4.3 NH per nm², changing the central atom M", "Core levels after adsorption of SiCl4 on NHx-ended silicon nitride, changing its form and face"], "slab": "The slab was cut from a glass that learned NEP potentials quenched from the melt, and that r²SCAN+rVV10 relaxed to zero stress. Its lower part is held, and the cut bonds there are capped with H. The learned PET-MAD-S 1.6 annealed both the glass and the slab's top, and r²SCAN+rVV10 then chose among several forms. Here its cell has 32 Si, 46 N, 28 H and 4 Cl in all, on 1.16 nm², which makes 0.86 of the added species per nm². This is one patch of 1.2 nm² of one glass, whose sites differ from each other and from other patches'. Its top has tetrahedra that share an edge, which may be unusually reactive. The clean face is metastable, as a rearranged form of a slab of 105 atoms lies about 2.9 eV lower in r²SCAN+rVV10.", "definition": "A binding energy is the energy that takes one electron out of that atom's core shell, with the other electrons relaxed and the nuclei held, as in the main line of an X-ray photoelectron spectrum (XPS). It counts from the clean face's vacuum level, with the substrate's own lines held where they are on the clean face, as spectra are aligned in practice. A measured spectrum counts from the sample's Fermi level, and so lies several eV lower, so it's the distances between the lines here, the substrate's included, that compare with one. A shift is this line less the other, so that a positive one is a higher binding energy. Its initial-state part is the change in the depth of the shell's Kohn–Sham level without a hole, and its final-state part is the rest, which is negative where the hole is better screened. Satellites, multiplets and vibrations are left out.", "method": "Plane-wave PAW DFT in VASP 6.6.1, in r²SCAN, HSE06 and PBEsol, all on that one structure, with a cutoff of 450 eV, real-space projectors, Gaussian smearing of 0.05 eV, the Γ point, and the Coulomb kernel cut off across the vacuum. The PAW files are Si_GW, N_GW, H and Cl_GW. Each energy is the difference of two self-consistent total energies, with and without the hole (ΔSCF). The hole is spherical and has no spin, and the rest of the core is frozen. The runs have no spin. The electron leaves the slab. Our own classical correction turns the thin slab, with a hole in every cell, into a thick solid with one hole. It treats the hole as a charge in a layered dielectric (after Komsa and Pasquarello, Phys. Rev. Lett. 110, 095505, 2013), whose permittivity is the slab's own answer to a field in r²SCAN. With a hole the bands' fillings are held, with few or no empty bands, so VASP's warnings of too few bands and of their order are expected. The energy is minimised until a step gains under 3 meV, or for at most 16 steps (twice, if those still gain over 30), in PBEsol from the ground state's orbitals, and then in each other functional from the last one's. That aims at the state which grows out of the ground state, though where the hole pulls an empty level down, electrons can drift into it. Charges are Bader's, from critic2, and count the hole's own. They're only a rough guide to a shift, since a hole makes its atom's basin swell, and the border between two atoms of one element moves easily. So a species' gain of Bader electrons overstates what the hole draws from the slab, most of all where its atom is bonded to the surface. A bond here is a distance within about 0.4 Å of the sum of two covalent radii.", "scale": "The calculation gives only differences, so each functional is made to match one measured line of each element, which no shift depends on: Si 2p3/2 at 107.1 eV in SiH4 gas (our estimate from the 107.3 eV that Ozaki et al., 2016 give for Si 2p, which we take for the doublet's centre); Cl 2p3/2 at 207.39 eV in HCl gas (as given by Beach, 1985); N 1s at 405.52 eV in NH3 gas (as given by Jana and Herbert, 2023).", "known_errors": "Our lab check was on OH, water and small molecules on oxides, half of them on TiO₂. r²SCAN missed 14 measured shifts between two lines of one element in one sample by 0.30 eV on average, or 11% of their mean size (HSE06 by 0.31 eV and PBEsol by 0.29 eV), and by 1.1 at most, and had the right sign in 14 of the 14 of 0.2 eV or more. It missed 4 distances between lines of unlike elements by 0.34 eV on average, or 0.16% (HSE06 by 0.26 eV and PBEsol by 0.53 eV), and by 0.5 at most. That met our own marks. It had no case like this one, with such a species on this sort of substrate, so these values' errors may be larger. On the molecules by which we chose the PAW files, r²SCAN's shifts differed on average from those of all-electron PySCF, whose whole core relaxes, by 0.18 eV for Si (7%; 6 molecules; 0.11 eV in the final-state part alone), 0.09 eV for Cl (3%; 7 molecules; 0.03 eV in the final-state part alone) and 0.04 eV for N (1%; 8 molecules; 0.02 eV in the final-state part alone). In tests on a few insulators and semiconductors, a line moved by 0.03 eV on average and 0.16 at most with the holes twice as far apart, at the same coverage (21 holes, in PBEsol); by 0.03 eV on average and 0.10 at most with a thicker slab (9 holes, in PBEsol); by 0.01 eV on average and 0.08 at most with a finer k-mesh (15 holes, in PBEsol); by 0.03 eV on average and 0.13 at most with a cutoff of 600 eV and exact projectors (9 holes, in r²SCAN). Between our thin slabs of one compound, the distance of the substrate's own lines from each other varies by up to about 0.4 eV (0.7 in SrTiO₃). No shift of a surface species from a free molecule was checked against measurements, and such a one also has the error of the face's vacuum level. The lines are for this coverage, and include the field of the species in the other cells. In three PBEsol tests outside metals, a quarter of the coverage moved a line by 0.14 to 0.37 eV, or 14 to 27% of the species' change to the vacuum level. A line also depends on its structure: bonds 0.02 Å shorter moved one molecule's Hf 4f by 0.22 eV.", "substrate": {"about": "Its own lines are of a hole on one atom near the clean slab's middle, which is only 5 Å under its outermost atoms, moved by their initial-state shifts to the mean of that element's atoms there.", "binding_energy_eV": {"Si 2p3/2": {"r²SCAN": 105.23, "HSE06": 105.27, "PBEsol": 105.11}, "N 1s": {"r²SCAN": 401.02, "HSE06": 401.07, "PBEsol": 401.17}}, "standard_deviation_of_those_atoms'_levels_in_r²SCAN_eV": {"Si": 0.29, "N": 0.36}, "electronic_permittivity_in_the_slab's_middle_in_r²SCAN": 4.1, "change_of_the_vacuum_level_from_the_clean_face's_in_r²SCAN_eV": 1.58}, "lines": [{"line": "Si 2p3/2", "atom": "Si1", "which_is": "Si in SiCl4, bonded to 4 Cl, and to N of the surface", "atoms_like_it_with_itself": 1, "bond_lengths_ang": {"Cl": [2.08, 2.08, 2.21, 2.37], "surface N": [1.72]}, "height_over_the_clean_face's_outermost_heavy_atom_ang": 0.5, "binding_energy_eV": {"r²SCAN": 106.78, "HSE06": 106.87, "PBEsol": 106.58}, "shifts": [{"from": "the substrate's own line", "eV": {"r²SCAN": 1.55, "HSE06": 1.6, "PBEsol": 1.47}, "initial-state_part_in_r²SCAN_eV": 1.47, "final-state_part_in_r²SCAN_eV": 0.08}, {"from": "free SiCl4's Si bonded to 4 Cl", "eV": {"r²SCAN": -3.41, "HSE06": -3.41, "PBEsol": -3.4}, "initial-state_part_in_r²SCAN_eV": -2.15, "final-state_part_in_r²SCAN_eV": -1.26}], "in_r²SCAN": {"bader_charge_without_and_with_the_hole_e": [2.9, 2.33], "species'_gain_of_bader_electrons_with_the_hole": 0.34, "correction_for_the_hole's_images_already_included_eV": 2.66}}, {"line": "Cl 2p3/2", "atom": "Cl2", "which_is": "Cl in SiCl4, bonded to Si", "atoms_like_it_with_itself": 2, "bond_lengths_ang": {"Si": [2.37]}, "hydrogen_bonds": ["accepted from N, 2.42 Å from the H", "accepted from N, 2.38 Å from the H"], "height_over_the_clean_face's_outermost_heavy_atom_ang": -0.1, "binding_energy_eV": {"r²SCAN": 201.97, "HSE06": 201.93, "PBEsol": 202.06}, "shifts": [{"from": "free SiCl4's Cl bonded to Si", "eV": {"r²SCAN": -4.74, "HSE06": -4.79, "PBEsol": -4.64}, "initial-state_part_in_r²SCAN_eV": -3.2, "final-state_part_in_r²SCAN_eV": -1.54}], "in_r²SCAN": {"bader_charge_without_and_with_the_hole_e": [-0.75, -0.01], "species'_gain_of_bader_electrons_with_the_hole": 0.14, "range_of_the_like_atoms'_initial-state_shifts_from_this_one_eV": [0.0, 0.31], "correction_for_the_hole's_images_already_included_eV": 2.58}}, {"line": "Cl 2p3/2", "atom": "Cl3", "which_is": "Cl in SiCl4, bonded to Si", "atoms_like_it_with_itself": 2, "bond_lengths_ang": {"Si": [2.08]}, "hydrogen_bonds": ["accepted from N, 2.57 Å from the H"], "height_over_the_clean_face's_outermost_heavy_atom_ang": 1.2, "binding_energy_eV": {"r²SCAN": 203.3, "HSE06": 203.27, "PBEsol": 203.29}, "shifts": [{"from": "free SiCl4's Cl bonded to Si", "eV": {"r²SCAN": -3.42, "HSE06": -3.45, "PBEsol": -3.41}, "initial-state_part_in_r²SCAN_eV": -2.19, "final-state_part_in_r²SCAN_eV": -1.23}], "in_r²SCAN": {"bader_charge_without_and_with_the_hole_e": [-0.75, 0.0], "species'_gain_of_bader_electrons_with_the_hole": 0.14, "correction_for_the_hole's_images_already_included_eV": 2.73}}, {"line": "N 1s", "atom": "N4", "which_is": "surface N bonded to H and Si, and to Si of the species", "atoms_like_it_with_itself": 1, "bond_lengths_ang": {"H": [1.01], "Si": [1.72], "species Si": [1.72]}, "height_over_the_clean_face's_outermost_heavy_atom_ang": -1.1, "binding_energy_eV": {"r²SCAN": 401.66, "HSE06": 401.69, "PBEsol": 401.74}, "shifts": [{"from": "the substrate's own line", "eV": {"r²SCAN": 0.64, "HSE06": 0.62, "PBEsol": 0.58}, "initial-state_part_in_r²SCAN_eV": 0.32, "final-state_part_in_r²SCAN_eV": 0.32}], "in_r²SCAN": {"bader_charge_without_and_with_the_hole_e": [-1.96, -1.58], "correction_for_the_hole's_images_already_included_eV": 2.47}}, {"line": "N 1s", "atom": "N5", "which_is": "surface N bonded to 3 H and Si", "atoms_like_it_with_itself": 1, "bond_lengths_ang": {"H": [1.01, 1.02, 1.08], "Si": [1.84]}, "hydrogen_bonds": ["donated to N, 1.67 Å from the H"], "height_over_the_clean_face's_outermost_heavy_atom_ang": -0.8, "binding_energy_eV": {"r²SCAN": 404.31, "HSE06": 404.37, "PBEsol": 404.17}, "shifts": [{"from": "the substrate's own line", "eV": {"r²SCAN": 3.29, "HSE06": 3.3, "PBEsol": 3.01}, "initial-state_part_in_r²SCAN_eV": 2.41, "final-state_part_in_r²SCAN_eV": 0.88}], "in_r²SCAN": {"bader_charge_without_and_with_the_hole_e": [-1.54, -1.42], "correction_for_the_hole's_images_already_included_eV": 2.43}}], "agreement_of_the_functionals": {"shifts_whose_sign_they_agree_on": 6, "shifts_whose_sign_they_disagree_on": 0, "their_mean_span": "0.11 eV, or 4% of the shifts' mean size"}, "clean_face's_top_atoms'_binding_energies_in_r²SCAN_eV": ["N bonded to 2 H and Si, 1.0 Å deep: 402.50", "Si bonded to 4 N, 2.6 Å deep: 105.38", "N bonded to H and 2 Si, 2.2 Å deep: 401.38", "N bonded to 3 Si, 3.2 Å deep: 400.43", "N bonded to 3 Si, 3.0 Å deep: 401.13"], "structure": {"about": "In Å, with z along the outward normal. The atoms with lines are numbered, and the rest of the species and the slab's nearest atoms follow.", "cell_ang": [[10.728, 0.0, 0.0], [0.593, 10.854, 0.0], [0.0, 0.0, 21.0]], "atoms": ["Si1 0.00 0.00 0.00", "Cl2 -0.87 2.12 -0.61", "Cl3 -1.90 -0.46 0.72", "N4 0.60 -0.12 -1.61", "N5 3.36 -0.27 -1.35", "Cl 1.31 0.94 1.31", "Cl 0.72 -2.03 0.50", "H 3.00 0.61 -0.99", "H 0.73 0.81 -2.01", "H 2.69 -0.98 -1.04", "H 4.30 -0.52 -0.88", "Si 0.67 -1.33 -2.82", "Si 3.68 -0.39 -3.16", "H -1.00 1.03 -2.76", "H 0.78 3.81 -0.88", "H 1.49 -3.25 -1.63", "H 6.38 -0.79 -0.01", "H -3.51 1.68 -0.83", "N 4.73 -1.78 -3.11", "N 5.71 -1.34 -0.53", "N 2.04 -0.65 -3.92", "N -1.03 -1.85 -3.13", "N 4.71 1.00 -3.48", "N -1.17 0.69 -3.71", "H 3.10 2.52 -1.92", "N 1.62 -2.71 -2.47", "H 5.46 -2.15 0.02", "Si 6.26 -1.74 -2.13", "N 1.34 4.56 -1.28", "Si -2.13 -0.67 -3.73", "N 2.90 2.89 -2.84"]}, "run_times": ["the ground state of a slab in VASP, in PBEsol and then r²SCAN and then HSE06, with its answer to a field (110 atoms): 781 s on 16 vCPUs (AMD EPYC).", "a core hole of a slab in VASP, in PBEsol and then r²SCAN and then HSE06, 5 runs (110 atoms): 351 to 506 s each on 16 vCPUs (AMD EPYC, Intel Xeon)."]}